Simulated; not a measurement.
{"formula": "As2Se3", "space_group": "P2_1/c", "property": "point defect", "of": {"defect": "Br on Se's site", "site": ["Se", "4e", 0.1291, 0.6195, 0.5972]}, "method": {"name": "r²SCAN+rVV10 supercell at one k-point, searched from several starting structures in PBEsol, corrected for its size, and set against HSE06's band edges, with the energies of the states that are stable or nearly so from a larger supercell of 120 atoms", "program": "VASP 6.6.1, with our DFT code for the band edges and the permittivity, and pydefect 0.10.1 for the correction", "known_error": "Twenty donors' levels were 0.15 eV from measured ones on average, but the seven deeper than 0.1 eV were 0.4 off and the worst 1.4; formation energies were 0.5 eV off for Schottky and Frenkel pairs, nearly all in halides, and a like calculation of neutral oxygen vacancies was 0.8 eV off; those tests had no larger supercell."}, "notes": ["Br₂ is taken as no richer than at 1000 K and 1 bar, and all else is at 0 K.", "Only the nearest neighbours are listed, so longer bonds may be left out. An element's sites are numbered in the order in which the structure lists them.", "The remaining notes are on the crystal's structure and ground state.", "The gap in r²SCAN+rVV10 is typically 20 to 30% too narrow, by our tests."], "values": {"host_band_gap_eV": 2.0, "stable_charges": [1, 0, -1], "transition_levels": [{"charges": "+1/0", "above_valence_band_eV": 1.03, "below_conduction_band_eV": 0.97}, {"charges": "0/-1", "above_valence_band_eV": 1.51, "below_conduction_band_eV": 0.49}], "formation_energy_with_fermi_level_at_valence_band_top_eV": {"+1": 0.37, "0": 1.4, "-1": 2.92}, "formation_energy_with_fermi_level_in_mid_gap_eV": 1.37, "growth_for_these_energies": {"favours_the_defect": "most", "chemical_potentials_from_elements_at_0_K_eV": {"Br": -1.08, "Se": -0.23}, "in_equilibrium_with": ["elemental As", "Br₂ gas at 1000 K and 1 bar"]}, "unpaired_electrons": {"+1": 0, "0": 1, "-1": 0}, "capture_of_a_carrier": {"charge_before": 0, "captures": "hole", "zero_phonon_line_eV": 1.03, "relaxation_energy_eV": 0.41, "mean_phonon_energy_meV": 11, "huang_rhys_factor": 36.6, "classical_barrier_to_nonradiative_capture_eV": 0.24, "emission_peak_if_radiative_eV": 0.62, "emission_width_at_300_K_eV": 0.35}}, "structure": {"cell": {"a": 4.327, "b": 10.001, "c": 12.799, "beta": 109.23}, "sites": [["As", "4e", 0.1074, 0.1756, 0.4892], ["As", "4e", 0.374, 0.1972, 0.7646], ["Se", "4e", 0.1291, 0.6195, 0.5972], ["Se", "4e", 0.3164, 0.0914, 0.3468], ["Se", "4e", 0.4409, 0.7022, 0.3782]], "relaxed_in": "r²SCAN+rVV10", "starting_structure": "a measured one from the Crystallography Open Database"}, "ground_state": {"method": "r²SCAN+rVV10", "program": "our DFT code", "energy_above_hull_meV_per_atom": 0, "magnetic_order": "none"}, "notes_on_the_results": {"notes": ["Charges from +1 to −1 were calculated, in a supercell of 60 atoms whose images lie 10.0 Å apart. There, at one mean-value k-point, away from Γ, VASP relaxed 27 defect structures with PBEsol, and then, with r²SCAN+rVV10, the best at each charge that the defect held. A relaxation stops, often at its first step in the second functional, once it is predicted to gain under 4 meV more in the first or 8 meV in the second, and that gain is counted. One that runs out of steps may have up to 50 meV left. The size correction (after Kumagai and Oba) uses a static permittivity of 7.4 to 14.9 by axis. Each of three sites of Se had its own search through the charges. The numbers here are for the site Se1, on which the defect costs least in r²SCAN+rVV10, to within 0.05 eV, at a charge of 0.", "Aligned by the mean electrostatic potential, HSE06's valence-band top lies 0.24 eV below r²SCAN+rVV10's, and its conduction-band bottom 0.27 eV above r²SCAN+rVV10's, whose gap is 1.49 eV with the supercell's settings. Unless it is said below, a deep level stays put while those edges move, so its depth changes by that edge's shift.", "With r²SCAN+rVV10, VASP also relaxed the states that are stable or nearly so in a larger supercell, of 120 atoms whose images lie 15.7 Å apart, and corrected them likewise. That changed their energies by +0.02 eV at +1, +0.02 eV at 0 and +0.05 eV at −1. The results include those changes, while the structures, the relaxation that follows a capture and any other state's energy are the first cell's. Counting from the valence-band top, the first cell alone gave (+1/0) at 1.03 eV; (0/−1) at 1.48 eV.", "At a charge of +1, it has 2 As at 2.45 to 2.94 Å, where Se had 2 As at 2.39 to 2.42 Å. At a charge of 0, with one unpaired electron and 55% of the atoms' spin on one As, it has 1 As at 2.43 Å, where Se had 2 As at 2.39 to 2.42 Å (of which 1 As is now 3.19 Å away), and lies 0.3 Å off the site. At a charge of −1, it has 1 As at 2.41 Å, where Se had 2 As at 2.39 to 2.42 Å (of which 1 As is now 3.23 Å away), and lies 0.3 Å off the site.", "At a charge of 0 the defect can capture a hole from the valence-band top, which frees 1.03 eV. The atoms then move, by 8.6 amu^½ Å in mass-weighted distance, and give 0.41 eV to phonons, so the emission peaks at 0.62 eV. Of that relaxation, 0.04 eV is the correction for the cell's size, mostly for the ions' polarisation beyond it. The motion and its forces are only those within the cell. By the forces that set off that motion, the phonons' mean energy is 11 meV, and so the Huang–Rhys factor is 37. That makes the band 0.16 eV wide at half its height in the cold, and 0.35 eV at 300 K. The two states' parabolas cross 0.24 eV up, which is the classical barrier to capture without light. Any error in HSE06's gap passes into these energies. Stiff modes rule the phonons' mean energy, so the Huang–Rhys factor is a lower bound. In our tests in GaN, this method's emission peaks were 0.15 to 0.9 eV too low.", "The levels on the other sites are only for information, and are from r²SCAN+rVV10's energies in the first supercell, counted from HSE06's valence-band top. On Se3 it costs 0.15 eV less in mid-gap, and has (+1/0) at 1.26 eV; (0/−1) at 1.41 eV, though not all of that is settled. On Se2 it costs 0.01 eV less in mid-gap, and has (+1/0) at 0.98 eV; (0/−1) at 1.43 eV."]}, "run_times": {"this_property": ["Our DFT code, r²SCAN single point (20 atoms, 20 k-points): 11 s on 4 vCPUs (AMD EPYC).", "Our DFT code, r²SCAN single point (20 atoms, 84 k-points): 28 s on 16 vCPUs (Intel Xeon).", "Our DFT code, r²SCAN single point with band energies, 4 runs (20 atoms): from 7 s (48 k-points, bands at 4 k-points) to 19 s (20 k-points, bands at 61 k-points) on 16 vCPUs, summing to 57 s.", "Our DFT code, HSE06 single point with band energies (20 atoms, 24 k-points, bands at 6 k-points): 3.5 min on 32 vCPUs (AMD EPYC).", "Our DFT code, r²SCAN DFPT Γ-point phonons, permittivity and Born charges with their ground state (20 atoms, 45 k-points, 140-point k-mesh for the density and further k-points of its own for the field's response): 4.2 min on 16 vCPUs (AMD EPYC).", "pydefect, finite-size charge corrections, 29 runs: 2 to 3 s each on 4 vCPUs, summing to 62 s.", "Its runs, timed or not, include those on the perfect crystal, and any on an element, but not those behind its hull of competing phases."]}}